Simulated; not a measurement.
{"material": "amorphous Sn₅₁Ga₃₀Hf₁₉ oxide", "nominal_atomic_percent": {"Ga": 10.53, "Hf": 6.67, "O": 64.91, "Sn": 17.89}, "how_its_cells_were_made": "The learned potential PET-MAD-S 1.6 cooled 6 melts of about 101 atoms (starting temperature 3300 to 3600 K) at 73 to 80 K/ps, with its pressure corrected to DFT's, to 45% of their starting temperature, and then to 300 K in a few ps. VASP, in r²SCAN+rVV10 without spin, then relaxed each glass's atoms and volume at 0 K. Springs kept the hot anions from pairing. So fast a quench leaves more disorder than a real glass has, and the composition may really crystallise or unmix.", "cell": "Number 3 of 6. One cell's values scatter about the glass's.", "atoms_in_the_cell": {"Ga": 12, "Hf": 6, "O": 66, "Sn": 18}, "structure": {"method": "A learned potential's quench, last relaxed in r²SCAN+rVV10 by our DFT code.", "cubic_cell_side_angstrom": 10.935, "positions_angstrom": {"Ga": [[7.89, 4.59, 5.92], [4.78, 10.47, 6.5], [0.91, 4.77, 2.71], [4.6, 2.8, 6.15], [4.52, 9.77, 2.46], [10.72, 1.82, 2.19], [10.65, 2.86, 5.24], [8.0, 3.97, 2.76], [2.03, 5.01, 10.72], [6.81, 6.61, 3.53], [9.71, 10.78, 3.89], [0.01, 8.71, 6.65]], "Hf": [[6.57, 4.44, 9.31], [0.12, 8.31, 2.06], [9.15, 6.18, 8.45], [1.96, 0.94, 7.1], [9.72, 3.97, 0.09], [7.31, 1.66, 5.37]], "O": [[3.28, 2.54, 7.5], [1.73, 6.0, 9.18], [3.63, 6.08, 0.08], [7.45, 0.86, 0.57], [7.61, 8.84, 10.7], [10.06, 4.61, 9.2], [9.67, 3.35, 2.27], [4.12, 2.35, 2.25], [10.81, 6.42, 2.98], [5.25, 5.73, 4.23], [2.43, 8.54, 9.22], [1.19, 7.56, 5.58], [3.13, 10.57, 3.41], [8.47, 5.13, 1.2], [9.78, 6.97, 10.38], [4.56, 4.73, 9.06], [10.53, 2.08, 0.16], [1.39, 7.37, 0.76], [5.81, 2.53, 8.35], [3.85, 9.14, 5.57], [3.27, 0.79, 10.23], [6.65, 7.8, 5.0], [7.95, 7.86, 7.76], [2.31, 1.21, 5.25], [4.13, 6.51, 6.92], [5.34, 1.07, 5.71], [8.76, 0.07, 9.53], [9.54, 0.29, 2.11], [1.99, 8.15, 2.98], [7.36, 6.19, 9.86], [7.37, 2.17, 3.38], [8.03, 5.32, 4.12], [1.36, 2.98, 2.7], [10.7, 7.63, 8.1], [0.12, 1.98, 6.85], [5.81, 10.62, 9.5], [2.84, 5.4, 2.57], [8.84, 3.04, 5.47], [10.83, 9.45, 0.17], [7.98, 3.16, 10.02], [0.43, 4.47, 4.65], [6.37, 9.72, 7.02], [0.58, 4.77, 0.83], [0.75, 0.62, 8.9], [0.16, 9.6, 3.68], [7.47, 4.98, 7.67], [3.58, 10.72, 7.84], [4.51, 8.02, 3.19], [3.89, 9.13, 0.79], [9.6, 10.0, 7.0], [7.98, 1.39, 7.45], [6.3, 3.45, 5.72], [4.97, 8.13, 9.21], [9.02, 8.49, 1.88], [2.34, 3.19, 10.31], [5.85, 10.91, 2.57], [9.5, 5.62, 6.45], [9.6, 8.09, 5.29], [6.15, 3.97, 2.13], [8.14, 10.68, 4.84], [1.41, 0.74, 1.67], [6.53, 7.04, 1.84], [10.69, 1.4, 4.11], [5.52, 2.47, 10.81], [3.63, 3.3, 4.66], [1.26, 10.05, 6.35]], "Sn": [[10.62, 6.33, 4.98], [7.99, 8.99, 6.02], [7.06, 1.37, 9.55], [6.08, 1.77, 1.79], [2.61, 1.59, 3.33], [9.81, 0.79, 7.96], [8.1, 7.04, 0.67], [0.64, 7.84, 9.89], [2.0, 9.33, 4.6], [4.42, 4.24, 3.12], [4.66, 7.35, 5.25], [8.88, 10.25, 0.53], [3.87, 9.85, 9.76], [3.27, 7.28, 1.66], [6.77, 8.92, 8.92], [4.06, 2.66, 9.4], [3.63, 6.62, 8.85], [1.39, 1.35, 10.71]]}}, "density": {"method": "The volume that VASP's r²SCAN+rVV10 gave after the learned potential's quench.", "known_error": "It was 4% from the measured density (root mean square) in 45 oxide glasses and dense films.", "g_per_cm3": 6.48}, "thermal_conductivity": {"method": "Calculated by the harmonic theory of Allen and Feldman, in r²SCAN+rVV10 without spin, by our plane-wave PAW DFT code. That relaxed the cell's atoms again at its volume, to 0.003 eV/Å, and found its force constants by perturbation theory, at 500 eV and Γ. They were interpolated to 4×4×4 wavevectors, with the long-ranged forces of the Born charges. A mode's diffusivity sums its couplings to the others by the heat flux, and we gave that sum's delta function a Gaussian's standard deviation of 1.1 meV, which is four spacings of the lower half of the modes. The modes have Bose–Einstein statistics, and the structure is frozen at every temperature. Anharmonicity, the long free paths of sound waves, any electrons' heat and a film's interfaces are left out.", "known_error": "It usually reads low, and it failed its check on films. For about 55 bulk oxide glasses at room temperature, it gave a median 0.8 of the measured value, and 0.65 to 1.1 for eight in ten. About a quarter of those were measured as diffusivities, which we multiplied by our own heat capacities. For 19 oxide and nitride films the median was 0.8 too, but that range was 0.5 to 1.6, and it predicted the changes between one laboratory's films no better than assuming none. In–Zn and In–Ga–Zn oxides read 0.45 to 0.75, and no oxide of Hf or Zr could be checked. Other temperatures are nearly unchecked, and the cold values can be much lower still, as Si₃N₄'s was at 100 K.", "at_300_k_w_per_m_k": 0.797, "along_x_y_and_z_at_300_k_w_per_m_k": [0.771, 0.819, 0.802], "by_temperature_w_per_m_k": {"100 K": 0.425, "150 K": 0.573, "200 K": 0.674, "250 K": 0.746, "300 K": 0.797, "400 K": 0.861, "500 K": 0.896, "600 K": 0.918}}, "dielectric_response": {"method": "Perturbation theory in r²SCAN+rVV10 by our DFT code, on a shifted 2×2×2 mesh, with the ions' part from the harmonic modes at Γ. One soft mode can dominate that part in a cell.", "known_error": "These weren't themselves checked against measurements. In 356 oxide cells both constants were a median 2% above those of a method in VASP, whose static constant erred by about 25% against measured oxides. That one was 1.6 to 1.8 times too high for five of nine films with much La or Zr, and only 0.4 to 0.6 of the four highest measured constants, those of Nb₂O₅, SrTa₂O₆, LaLuO₃ and a bismuth borate.", "electronic_dielectric_constant": 3.97, "static_dielectric_constant": 12.9, "mean_born_charges_e": {"Ga": 3.04, "Hf": 4.8, "O": -2.11, "Sn": 4.1}}, "run_times": ["r²SCAN+rVV10 relaxation, perturbation theory with a field and Allen–Feldman sums in our DFT code (102 atoms): 647 s on 16 vCPUs (AMD EPYC)."]}